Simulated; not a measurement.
{"formula": "LaCu2Ga2", "space_group": "P4/nmm", "property": "Bader charges", "method": {"name": "r²SCAN, with Bader's analysis of the density", "program": "our DFT code", "known_error": "In our tests on over 100 crystals, our DFT code's and VASP's mean charges of an element differed by 0.01 e in the median, and by about 0.3 e at most, in perchlorates, where our DFT code's match a calculation with all the electrons."}, "notes": ["Sites are numbered by element in the order of the structure's list, and are given only where an element's atoms differ by 0.05 e or more.", "A Bader charge is not an oxidation state: in a salt it's usually smaller, and in an alloy it also counts how the atoms share the space.", "Our own script averages the atoms' charges, and gives any maximum of the density on a bond between two like atoms of a non-metal or metalloid to those atoms.", "Electrons between the atoms, as in an electride, count as an atom's unless the density has a maximum there."], "values": {"mean_charges_e": {"La": 1.54, "Cu": -0.52, "Ga": -0.24}, "charges_of_unlike_sites_e": {"Cu1": -0.44, "Cu2": -0.61, "Ga1": -0.17, "Ga2": -0.31}, "mean_basin_volumes_Å3": {"La": 21.9, "Cu": 16.7, "Ga": 18.2}}, "structure": {"origin_choice": 2, "cell": {"a": 4.283, "c": 9.991}, "sites": [["La", "2c", 0.25, 0.25, 0.2463], ["Cu", "2a", 0.75, 0.25, 0], ["Cu", "2c", 0.25, 0.25, 0.629], ["Ga", "2b", 0.75, 0.25, 0.5], ["Ga", "2c", 0.25, 0.25, 0.8754]], "relaxed_in": "r²SCAN", "starting_structure": "a calculated one from the Alexandria database"}, "ground_state": {"method": "r²SCAN", "program": "our DFT code", "energy_above_hull_meV_per_atom": 14, "magnetic_order": "none"}, "run_times": {"this_property": ["Our DFT code, r²SCAN single point with Bader charges (10 atoms, 486 k-points): 64 s on 4 vCPUs (Intel Xeon)."]}}